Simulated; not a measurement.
{"formula": "SrFeSn(PO4)3", "space_group": "R-3", "property": "orbital make-up of the electronic states", "method": {"name": "r²SCAN+U (U = 2.5 eV on Fe), with Löwdin's projections of the states", "program": "our DFT code", "known_error": "In our tests on eleven compounds of Cr to Ni, VASP's U, which acts on other orbitals than our DFT code's, gave the d states 1 to 9 points more of the valence edge, in one made the lowest empty state another band's, and moved the d states' centre up by up to 0.4 eV and the anion's p down by up to 0.6 in the five where those were compared, while another choice of orbitals often changes a share by 10 to 60% of itself."}, "notes": ["Our DFT code projects the states on free atoms' orbitals, made orthogonal by Löwdin's method, and our own script averages over energy, so counts and shares are approximate.", "A shell's centre is the mean energy of the middle 80% of its filled states, over all its element's atoms, and its marks are the means around their 10% and 90% points. Its count includes its share of the bonds, so a formally empty shell has one too.", "What a shell has below the lowest energy that is counted, as in the 2s bands of N, O and F, is left out, so its count can be short.", "Energies are from the valence-band top, and states are counted down to −12 eV, or −17 for Sn 5s. A shell may have gaps between its marks, so its centre is a mean and needn't be a level. Weight in a distant band can pull a mark far out, and the centre too.", "The U lowers the filled states of the shell that it acts on and raises the empty ones, so these figures depend on its size.", "The shares of the highest filled and the lowest empty state are means over any states that are degenerate with them. Those within 0.3 eV can differ, since a flatter band nearby can outweigh that state.", "The rest of the states lies in shells that aren't named, such as most elements' outer s, or in no orbital, as between the atoms. Most metals' empty p shells aren't projected on, so their neighbours' counts and shares take in part of that weight.", "The empty d shell of Sr is projected on for the shares, and not for the counts.", "The d shell of Sr is wide enough to take in part of the neighbours' states, so its weight in the filled states can be too high.", "These states are calculated without spin–orbit coupling, which would split Sn 5p.", "The remaining notes are on the crystal's structure and ground state.", "In our tests on oxides, the gap in r²SCAN with a U missed measured ones by 0.5 eV on average, and was about as often too wide as too narrow.", "r²SCAN+U can choose the wrong magnetic order, or give one to a crystal that really has none."], "caution": "The crystal's structure or ground state is in some doubt; see the notes after the results.", "structure": {"cell": {"a": 8.45, "c": 22.947}, "sites": [["Sr", "3a", 0, 0, 0], ["Sr", "3b", 0, 0, 0.5], ["Fe", "6c", 0, 0, 0.1513], ["Sn", "6c", 0, 0, 0.3516], ["P", "18f", 0.0024, 0.292, 0.7513], ["O", "18f", 0.0134, 0.2108, 0.6924], ["O", "18f", 0.0203, 0.829, 0.5885], ["O", "18f", 0.062, 0.8417, 0.1981], ["O", "18f", 0.0618, 0.8566, 0.9071]], "relaxed_in": "r²SCAN+U (U = 2.5 eV on Fe)", "starting_structure": "a calculated one from the Open Quantum Materials Database"}, "values": {"filled_shells": {"Fe 3d": {"electrons_per_atom": 5.6, "centre_eV": -5.54, "lower_mark_eV": -7.4, "upper_mark_eV": -1.7}, "Sn 5s": {"electrons_per_atom": 0.6, "centre_eV": -8.46, "lower_mark_eV": -9.8, "upper_mark_eV": -3.7}, "Sn 5p": {"electrons_per_atom": 0.9, "centre_eV": -5.91, "lower_mark_eV": -8.3, "upper_mark_eV": -2.5}, "P 3p": {"electrons_per_atom": 1.0, "centre_eV": -4.96, "lower_mark_eV": -6.9, "upper_mark_eV": -2.4}, "O 2p": {"electrons_per_atom": 5.1, "centre_eV": -2.73, "lower_mark_eV": -6.6, "upper_mark_eV": -0.5}}, "shares_within_0.3_eV_of_the_valence_band_top_percent": {"O 2p": 94, "Fe 3d": 3, "the rest": 2}, "shares_within_0.3_eV_of_the_conduction_band_bottom_percent": {"Fe 3d": 91, "O 2p": 7, "P 3p": 1, "the rest": 1}, "shares_of_the_highest_filled_state_percent": {"O 2p": 92, "Fe 3d": 5, "the rest": 2}, "shares_of_the_lowest_empty_state_percent": {"Fe 3d": 91, "O 2p": 6, "P 3p": 1, "the rest": 2}}, "ground_state": {"method": "r²SCAN+U", "program": "our DFT code", "energy_above_hull_meV_per_atom": 6, "magnetic_order": "antiferromagnetic"}, "notes_on_the_results": {"notes": ["The remaining notes are on the crystal's structure and ground state.", "Started from a learned potential's guess instead, DFT relaxes the crystal into another form, with space group R-3 and 13.02 Å³ per atom, which is 3 meV per atom lower."]}, "run_times": {"this_property": ["Our DFT code, r²SCAN+U single point with density of states, 2 runs (36 atoms, 4×4×4 k-mesh, 8×8×8 k-mesh for the density of states, spin-polarised): 3.9 to 5.0 min each on 16 vCPUs (AMD EPYC).", "Of these, the runs added for the analysis of the shells (methods run: r²SCAN+U) used 62 vCPU-minutes.", "Of these, the runs added for the analysis of the band edges (methods run: r²SCAN+U) used 81 vCPU-minutes.", "A calculation may also rest on runs that weren't added for it."]}}